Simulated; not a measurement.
{"title": "Infrared bands before and after a step. First ligand exchange, on α-cristobalite SiO₂(101) with 4.9 single silanols per nm²: Mo(NMe₂)₄ binds at O–H and loses NMe₂ as HNMe₂", "sort": "first ligand exchange", "process": "Steps of this sort occur in a precursor's half-cycle of atomic layer deposition. These molecules and this surface are one of many combinations that were calculated for comparison, and need not be a working process.", "equation": "O–H* + Mo(NMe₂)₄ → O–Mo(NMe₂)₃* + HNMe₂", "notation": "A star marks what is bound to the surface. NMe₂ is dimethylamido.", "surface": "α-cristobalite SiO₂(101) with 4.9 single silanols per nm²", "molecules": ["Mo(NMe₂)₄, tetrakis(dimethylamido)molybdenum", "HNMe₂, dimethylamine"], "series": [{"series": "on α-cristobalite SiO₂(101) with 4.9 single silanols per nm²: M(NMe₂)₄ binds at O–H and loses NMe₂ as HNMe₂", "what_changes": "the central atom M", "here": "Mo"}, {"series": "on α-cristobalite SiO₂(101) with 4.9 single silanols per nm²: a precursor of Mo binds at O–H and loses NMe₂ as HNMe₂", "what_changes": "the rest of the precursor", "here": "Mo(NMe₂)₄"}], "method": {"structures": "The slab was cut from the bulk crystal, with two sheets of tetrahedra. Its lowest layers are held at the bulk's places, and their cut bonds are capped with H. Its top was annealed with the learned potential PET-MAD-S 1.6, and r²SCAN+rVV10 then chose among several forms. The cell has r²SCAN+rVV10's own lattice constants. A learned potential (or in a few steps a rule) proposed the step's product, and r²SCAN+rVV10 in our DFT code relaxed it and the surface before the step. Lower forms may exist. The periodic cell is 12.86 by 12.86 Å at 99°, with about 10 Å of vacuum along z. For this record each method relaxed all but the 40 held atoms again, in that same cell, by our quasi-Newton optimiser on VASP's forces, to 0.015 eV/Å unless a doubt says otherwise.", "dft": "Plane-wave PAW DFT in VASP 6.6.1, with a cutoff of 520 eV, the Γ point alone, Gaussian smearing of 0.01 eV, a dipole correction, and no spin unless a note says so. A value is r²SCAN+rVV10's unless it names another method.", "vibrations": "Each method's force constants are from central differences of its forces, at ±0.03 Å, or ±0.015 Å for an H on C, N, O, F or another H. Only the atoms whose positions are listed move: the added and the reacting groups, some other groups whose bond to H the step stretches, shortens or turns, and some of the atoms that hold them. The others are held in place, and atoms that a translation of the slab relates share their constants.", "bands": "A band gathers nearby modes with one assignment, and gives their summed intensity and their mean wavenumber, weighted by the intensities of r²SCAN+rVV10's modes. Another method's modes, and those with every moving H replaced by D, are matched by overlap, and left out where that is poor. Modes under 300 cm⁻¹ aren't given, nor the slab's own, nor most that are dark because like groups move out of phase. A band's coupling is the kinetic energy that the held neighbours would have as free masses, as a share of its own. It's stated from 4%, where the band is less sure, and the band is left out from 8%, or from 30% for a ligand's own motion. Some that are given still lie among the slab's own phonons, and would mix with them.", "assignments": "Our code makes the assignments, by each bond's share of the potential energy and the bends' kinetic energies. Shares are rough for bends, and for bonds in a ring or a bridge, so a name with a share under half is unsure too. “On” lists a group's bonded neighbours, and a dash says nothing of a bond's order. Symmetric and antisymmetric compare a bridge's bonds to like atoms, and otherwise the like bonds of the atom that is named first. A skeletal bend changes the directions of the named atom's bonds to heavy atoms. Its share is scaled down above 1100 cm⁻¹, where such motion is mostly recoil. A group is called hydrogen-bonded if its H points towards a C, N, O or F within 2.2 Å, and weakly so within 2.6 Å. Those limits are 2.3 and 2.9 Å for a heavier chalcogen or halogen, and 1.8 and 2.05 Å for a hydride. A force constant is the Cartesian one between the bond's two atoms, along the bond, and not a valence one.", "intensities": "An intensity is the usual double-harmonic one, per mole of cells, for only the named directions of the field. The normal one is from the slope of the whole cell's dipole, so it includes the slab's screening, and is that for a field in the vacuum. That slope is found from the forces in fields of ±0.1 V/Å in PBEsol, and otherwise from the displacements. The in-plane one sums both directions, from PBEsol's Born charges by perturbation theory, with no dipole correction. These are rough on so few k-points, and what their sum misses zero by is taken off the slab's own heavy atoms. ", "anharmonicity": "“With anharmonicity” is an estimate for stretches of H, which takes each bond as a Morse oscillator whose exponent is from DFT's forces at ±0.06 Å, with one exponent for all of a carbon's H. It's rough for hydrogen-bonded groups."}, "known_errors": ["Against 27 measured bands of groups on oxides and nitrides, mostly as powders or films, r²SCAN+rVV10's wavenumbers (with anharmonicity for stretches of H, and otherwise harmonic) are a median 1.5% off, or 27 cm⁻¹, with 11 too high. 25 are within 6%, and the worst is 9% off. Of 24 differences of 20 cm⁻¹ or more between like bands, 19 have the right sign, and their median error is 60%. 2 more measured bands couldn't be matched with a calculated one. 1 hadn't finished, and couldn't turn the verdict. That missed our marks, which were a median of 2.5%, nine in ten within 6%, four signs in five, and differences to 50%.", "Intensities weren't checked on surfaces. In 21 measured bands of 8 small gases, r²SCAN+rVV10's are a median 18% off, and lie between 0.7 and 1.6 times the measured ones, which are themselves unsure by 10 to 20%.", "On 10 structures, letting one more shell of atoms move moved the bands above 1200 cm⁻¹ by a median of under 0.1% (at most 0.9%), and moved or split the lower ones by a median 0.7% (at most 7.4%). The former's intensities of over 10 km/mol changed by a median of under 1% (at most 87%).", "On 10 structures, a cutoff of 800 eV with finer grids (or on a metal a finer k-mesh and semicore shells) moved the bands above 1200 cm⁻¹ by a median 0.4% (at most 0.9%), and moved or split the lower ones by a median 0.2% (at most 2.1%). The former's intensities of over 10 km/mol changed by a median 3% (at most 25%).", "Wavenumbers are unscaled, and are for this one structure at rest, with its periodic images moving in phase. Overtones, Fermi resonances, line widths, temperature, other conformers and sites, and coupling to groups that are held are all left out."], "before_the_step": {"moving_atoms": "Si₄H₄O₄", "modes_given": "12 of 36", "bands": [{"assignment": "O–H stretch of weakly hydrogen-bonded OH on Si", "at": "O105 O106", "modes": 2, "harmonic_per_cm": {"r²SCAN+rVV10": 3773, "rev-vdW-DF2": 3623, "PBEsol": 3589}, "with_anharmonicity_per_cm": 3582, "harmonic_with_D_per_cm": 2748, "bond_Å": {"r²SCAN+rVV10": 0.964, "rev-vdW-DF2": 0.976, "PBEsol": 0.979}, "force_constant_eV_per_Å2": 48.9, "hydrogen_bond": "2.55 Å from H to O"}, {"assignment": "O–H stretch of weakly hydrogen-bonded OH on Si", "at": "O98 O100", "modes": 2, "harmonic_per_cm": {"r²SCAN+rVV10": 3697, "rev-vdW-DF2": 3539, "PBEsol": 3492}, "with_anharmonicity_per_cm": 3499, "harmonic_with_D_per_cm": 2693, "bond_Å": {"r²SCAN+rVV10": 0.968, "rev-vdW-DF2": 0.981, "PBEsol": 0.985}, "force_constant_eV_per_Å2": 47.1, "hydrogen_bond": "2.30 Å from H to O"}, {"assignment": "bend of OH on Si", "at": "O98 O100", "share_percent": 60, "mixed_with": "Si–O stretch of OH on Si (22%); motion of the slab's own bonds (18%)", "modes": 2, "harmonic_per_cm": {"r²SCAN+rVV10": 984, "rev-vdW-DF2": 976, "PBEsol": 991}}, {"assignment": "Si–O stretch of OH on Si", "at": "O98 O100 O105 O106", "share_percent": 54, "mixed_with": "bend of OH on Si (26%); motion of the slab's own bonds (19%)", "modes": 6, "harmonic_per_cm": {"r²SCAN+rVV10": 916, "rev-vdW-DF2": 894, "PBEsol": 906}, "range_per_cm": [890, 956], "by_field_per_cm": {"normal": 921, "in_plane": 913}, "harmonic_with_D_per_cm": 879, "bond_Å": {"r²SCAN+rVV10": 1.63, "rev-vdW-DF2": 1.645, "PBEsol": 1.641}, "force_constant_eV_per_Å2": 26.3}], "strongest_left_out_for_their_coupling": ["torsion of OH on Si"], "agreement": "rev-vdW-DF2's wavenumbers lie a mean 2.9% below r²SCAN+rVV10's, and it agrees on the order of 2 of 2 pairs of bands 20 to 200 cm⁻¹ apart. PBEsol's wavenumbers lie a mean 2.7% below r²SCAN+rVV10's, and it agrees on the order of 2 of 2 pairs of bands 20 to 200 cm⁻¹ apart.", "positions_Å": "Si74 1.21 10.66 11.13; Si76 -2.52 13.84 11.13; Si81 4.99 12.28 11.49; Si82 1.27 15.45 11.49; O98 1.45 11.35 12.60; O100 -2.28 14.52 12.60; H102 2.36 11.31 12.93; H104 -1.37 14.48 12.93; O105 4.64 11.54 12.91; O106 0.92 14.72 12.91; H109 5.03 10.68 13.07; H110 1.30 13.85 13.07"}, "after_the_step": {"moving_atoms": "MoSi₄C₆H₂₁N₃O₄", "modes_given": "69 of 117", "bands": [{"assignment": "O–H stretch of weakly hydrogen-bonded OH on Si", "at": "O105", "modes": 1, "harmonic_per_cm": {"r²SCAN+rVV10": 3717, "rev-vdW-DF2": 3572, "PBEsol": 3550}, "with_anharmonicity_per_cm": 3518, "harmonic_with_D_per_cm": 2708, "normal_intensity_km_per_mol": {"r²SCAN+rVV10": 0.1, "rev-vdW-DF2": 0.0, "PBEsol": 0.2}, "bond_Å": {"r²SCAN+rVV10": 0.967, "rev-vdW-DF2": 0.978, "PBEsol": 0.981}, "force_constant_eV_per_Å2": 47.8, "hydrogen_bond": "2.33 Å from H to O"}, {"assignment": "O–H stretch of hydrogen-bonded OH on Si", "at": "O100", "modes": 1, "harmonic_per_cm": {"r²SCAN+rVV10": 3544, "rev-vdW-DF2": 3359, "PBEsol": 3230}, "with_anharmonicity_per_cm": 3324, "harmonic_with_D_per_cm": 2583, "bond_Å": {"r²SCAN+rVV10": 0.976, "rev-vdW-DF2": 0.99, "PBEsol": 0.999}, "force_constant_eV_per_Å2": 43.6, "hydrogen_bond": "2.04 Å from H to O"}, {"assignment": "antisymmetric C–H stretch of CH₃ on N", "at": "C123 C125 C132 C134 C141", "modes": 5, "harmonic_per_cm": {"r²SCAN+rVV10": 3102, "rev-vdW-DF2": 3022, "PBEsol": 3033}, "range_per_cm": [3088, 3117], "with_anharmonicity_per_cm": 2971, "harmonic_with_D_per_cm": 2296, "normal_intensity_km_per_mol": {"r²SCAN+rVV10": 5.6, "rev-vdW-DF2": 4.0, "PBEsol": 1.7}, "in_plane_intensity_km_per_mol": {"PBEsol": 57}, "bond_Å": {"r²SCAN+rVV10": 1.092, "rev-vdW-DF2": 1.1, "PBEsol": 1.102}, "force_constant_eV_per_Å2": 30.0}, {"assignment": "antisymmetric C–H stretch of CH₃ on N", "at": "C123 C125 C132 C134 C141 C143", "modes": 7, "harmonic_per_cm": {"r²SCAN+rVV10": 3019, "rev-vdW-DF2": 2937, "PBEsol": 2951}, "range_per_cm": [3000, 3048], "with_anharmonicity_per_cm": 2869, "harmonic_with_D_per_cm": 2237, "normal_intensity_km_per_mol": {"r²SCAN+rVV10": 160, "rev-vdW-DF2": 62, "PBEsol": 49}, "in_plane_intensity_km_per_mol": {"PBEsol": 120}, "bond_Å": {"r²SCAN+rVV10": 1.099, "rev-vdW-DF2": 1.108, "PBEsol": 1.109}, "force_constant_eV_per_Å2": 28.3}, {"assignment": "O–H stretch of hydrogen-bonded OH on Si", "at": "O106", "share_percent": 60, "mixed_with": "antisymmetric C–H stretch of CH₃ on N (24%); C–H stretch of CH₃ on N (15%)", "modes": 1, "harmonic_per_cm": {"r²SCAN+rVV10": 3015}, "with_anharmonicity_per_cm": 2757, "harmonic_with_D_per_cm": 2209, "bond_Å": {"r²SCAN+rVV10": 0.999, "rev-vdW-DF2": 1.014, "PBEsol": 1.037}, "force_constant_eV_per_Å2": 32.6, "hydrogen_bond": "1.76 Å from H to N"}, {"assignment": "symmetric C–H stretch of CH₃ on N", "at": "C123 C125 C132 C134 C141 C143", "modes": 6, "harmonic_per_cm": {"r²SCAN+rVV10": 2958, "rev-vdW-DF2": 2882, "PBEsol": 2891}, "range_per_cm": [2950, 2968], "with_anharmonicity_per_cm": 2822, "harmonic_with_D_per_cm": 2124, "normal_intensity_km_per_mol": {"r²SCAN+rVV10": 270, "rev-vdW-DF2": 72, "PBEsol": 74}, "in_plane_intensity_km_per_mol": {"PBEsol": 370}, "bond_Å": {"r²SCAN+rVV10": 1.099, "rev-vdW-DF2": 1.108, "PBEsol": 1.109}, "force_constant_eV_per_Å2": 28.2}, {"assignment": "antisymmetric deformation of CH₃ on N", "at": "C123 C125 C132 C134 C141 C143", "modes": 12, "harmonic_per_cm": {"r²SCAN+rVV10": 1475, "rev-vdW-DF2": 1431, "PBEsol": 1409}, "range_per_cm": [1450, 1504], "by_field_per_cm": {"normal": 1486, "in_plane": 1471}, "harmonic_with_D_per_cm": 1061, "normal_intensity_km_per_mol": {"r²SCAN+rVV10": 25, "rev-vdW-DF2": 22, "PBEsol": 30}, "in_plane_intensity_km_per_mol": {"PBEsol": 72}}, {"assignment": "umbrella of CH₃ on N", "at": "C123 C125 C132 C134 C141 C143", "modes": 6, "harmonic_per_cm": {"r²SCAN+rVV10": 1425, "rev-vdW-DF2": 1386, "PBEsol": 1361}, "range_per_cm": [1405, 1449], "harmonic_with_D_per_cm": 1078, "normal_intensity_km_per_mol": {"r²SCAN+rVV10": 1.7, "rev-vdW-DF2": 1.6, "PBEsol": 2.0}, "in_plane_intensity_km_per_mol": {"PBEsol": 23}}, {"assignment": "rock of CH₃ on N", "at": "C123 C125 C132 C134 C141 C143", "share_percent": 68, "modes": 3, "harmonic_per_cm": {"r²SCAN+rVV10": 1256, "rev-vdW-DF2": 1216, "PBEsol": 1206}, "range_per_cm": [1249, 1262], "normal_intensity_km_per_mol": {"r²SCAN+rVV10": 2.7, "rev-vdW-DF2": 2.6, "PBEsol": 4.4}, "in_plane_intensity_km_per_mol": {"PBEsol": 9.1}}, {"assignment": "antisymmetric N–C stretch of CH₃ on N", "at": "C123 C125 C132 C134 C141 C143", "share_percent": 58, "mixed_with": "rock of CH₃ on N (22%)", "modes": 3, "harmonic_per_cm": {"r²SCAN+rVV10": 1166, "rev-vdW-DF2": 1135, "PBEsol": 1156}, "range_per_cm": [1152, 1176], "bond_Å": {"r²SCAN+rVV10": 1.458, "rev-vdW-DF2": 1.464, "PBEsol": 1.456}, "force_constant_eV_per_Å2": 18.4}, {"assignment": "rock of CH₃ on N", "at": "C123 C125 C132 C134 C141 C143", "mixed_with": "antisymmetric N–C stretch of CH₃ on N (8%)", "modes": 8, "harmonic_per_cm": {"r²SCAN+rVV10": 1065, "rev-vdW-DF2": 1031, "PBEsol": 1025}, "range_per_cm": [1046, 1144], "by_field_per_cm": {"normal": 1061, "in_plane": 1069}, "harmonic_with_D_per_cm": 835}, {"assignment": "Si–O stretch of O on Mo and Si", "at": "O98", "share_percent": 40, "mixed_with": "bend of OH on Si (24%)", "modes": 1, "harmonic_per_cm": {"r²SCAN+rVV10": 1060}, "bond_Å": {"r²SCAN+rVV10": 1.597, "rev-vdW-DF2": 1.61, "PBEsol": 1.607}, "force_constant_eV_per_Å2": 27.3}, {"assignment": "rock of CH₃ on N", "at": "C132 C134", "share_percent": 31, "mixed_with": "bend of OH on Si (24%); antisymmetric N–C stretch of CH₃ on N (23%)", "modes": 1, "harmonic_per_cm": {"r²SCAN+rVV10": 1026, "rev-vdW-DF2": 994, "PBEsol": 987}}, {"assignment": "Si–O stretch of OH on Si", "at": "O106", "share_percent": 42, "mixed_with": "symmetric N–C stretch of CH₃ on N (33%)", "modes": 2, "harmonic_per_cm": {"r²SCAN+rVV10": 958, "rev-vdW-DF2": 931, "PBEsol": 947}, "harmonic_with_D_per_cm": 907, "bond_Å": {"r²SCAN+rVV10": 1.615, "rev-vdW-DF2": 1.629, "PBEsol": 1.624}, "force_constant_eV_per_Å2": 27.1}, {"assignment": "symmetric N–C stretch of CH₃ on N", "at": "C132 C134 C141 C143", "share_percent": 69, "modes": 2, "harmonic_per_cm": {"r²SCAN+rVV10": 927, "rev-vdW-DF2": 898, "PBEsol": 915}, "range_per_cm": [921, 939], "by_field_per_cm": {"normal": 921, "in_plane": 930}, "harmonic_with_D_per_cm": 811, "bond_Å": {"r²SCAN+rVV10": 1.462, "rev-vdW-DF2": 1.469, "PBEsol": 1.461}, "force_constant_eV_per_Å2": 17.6}, {"assignment": "Si–O stretch of OH on Si", "at": "O100 O105", "share_percent": 74, "modes": 2, "harmonic_per_cm": {"r²SCAN+rVV10": 908, "rev-vdW-DF2": 879, "PBEsol": 891}, "range_per_cm": [907, 912], "by_field_per_cm": {"normal": 912, "in_plane": 907}, "harmonic_with_D_per_cm": 913, "bond_Å": {"r²SCAN+rVV10": 1.63, "rev-vdW-DF2": 1.643, "PBEsol": 1.639}, "force_constant_eV_per_Å2": 25.9}, {"assignment": "torsion of OH on Si", "at": "O106", "share_percent": 79, "modes": 1, "harmonic_per_cm": {"r²SCAN+rVV10": 865, "rev-vdW-DF2": 855}, "harmonic_with_D_per_cm": 630}, {"assignment": "Mo–N stretch of N on two C and Mo", "at": "N124 N133 N142", "share_percent": 40, "coupling_percent": 7, "modes": 3, "harmonic_per_cm": {"r²SCAN+rVV10": 549, "rev-vdW-DF2": 532, "PBEsol": 531}, "range_per_cm": [537, 585], "by_field_per_cm": {"normal": 558, "in_plane": 547}, "harmonic_with_D_per_cm": 488, "bond_Å": {"r²SCAN+rVV10": 1.935, "rev-vdW-DF2": 1.943, "PBEsol": 1.935}, "force_constant_eV_per_Å2": 18.3}, {"assignment": "skeletal bend at N on two C and Mo", "at": "N124 N133", "share_percent": 33, "mixed_with": "skeletal bend at Mo on three N and O (27%); torsion of CH₃ on N (19%)", "coupling_percent": 6, "modes": 1, "harmonic_per_cm": {"r²SCAN+rVV10": 304, "rev-vdW-DF2": 293, "PBEsol": 296}, "harmonic_with_D_per_cm": 263}], "strongest_left_out_for_their_coupling": ["torsion of OH on Si", "skeletal bend at Mo on three N and O", "skeletal bend at N on two C and Mo", "antisymmetric Mo–N stretch of N on two C and Mo", "Mo–N stretch of N on two C and Mo"], "agreement": "rev-vdW-DF2's wavenumbers lie a mean 3.0% below r²SCAN+rVV10's, and it agrees on the order of 30 of 30 pairs of bands 20 to 200 cm⁻¹ apart. PBEsol's wavenumbers lie a mean 3.2% below r²SCAN+rVV10's, and it agrees on the order of 19 of 19 pairs of bands 20 to 200 cm⁻¹ apart.", "positions_Å": "Si74 1.18 10.62 11.11; Si76 -2.45 13.81 11.12; Si81 5.07 12.22 11.50; Si82 1.27 15.43 11.55; O98 1.33 11.34 12.53; O100 -2.18 14.54 12.56; H102 4.86 10.50 12.87; H104 -1.24 14.59 12.81; O105 4.94 11.46 12.93; O106 0.78 14.86 12.97; H110 1.16 14.15 13.56; Mo113 1.16 11.40 14.45; C123 3.32 9.79 15.73; N124 1.96 10.28 15.81; C125 1.33 9.90 17.07; H126 3.80 10.16 14.82; H127 3.34 8.69 15.70; H128 3.92 10.12 16.60; H129 1.88 10.31 17.93; H130 0.30 10.28 17.11; H131 1.30 8.81 17.18; C132 -1.83 11.77 14.64; N133 -0.66 10.91 14.70; C134 -1.04 9.50 14.71; H135 -2.44 11.66 15.54; H136 -1.52 12.81 14.54; H137 -2.46 11.51 13.78; H138 -1.66 9.27 15.59; H139 -0.15 8.86 14.75; H140 -1.62 9.25 13.82; C141 0.94 14.06 16.01; N142 1.59 13.24 15.00; C143 3.04 13.45 14.97; H144 -0.13 13.86 16.01; H145 1.10 15.12 15.81; H146 1.34 13.84 17.01; H147 3.48 13.36 15.98; H148 3.29 14.45 14.58; H149 3.53 12.72 14.32"}, "difference_spectrum": {"about": "r²SCAN+rVV10's harmonic spectrum of the moving groups alone, after the step less before, for a field along the normal, with Gaussian lines 20 cm⁻¹ wide at half height. These are its largest peaks above 1010 cm⁻¹ that come from the bands given, each as the km/mol of one line of the same height. A band that only shifts makes a loss beside a gain, though one of the two can be too low or too weak to be listed. Gases aren't included. Nor are any groups that were held, whose intensities can change by as much or more, as an adsorbate screens or turns them.", "peaks": [{"per_cm": 3773, "mostly": "O–H stretch of weakly hydrogen-bonded OH on Si"}, {"per_cm": 3697, "mostly": "O–H stretch of weakly hydrogen-bonded OH on Si"}, {"per_cm": 3544, "mostly": "O–H stretch of hydrogen-bonded OH on Si"}, {"per_cm": 3102, "gain": 5.6, "mostly": "antisymmetric C–H stretch of CH₃ on N"}, {"per_cm": 3016, "mostly": "O–H stretch of hydrogen-bonded OH on Si"}, {"per_cm": 2957, "mostly": "symmetric C–H stretch of CH₃ on N"}, {"per_cm": 1504, "gain": 9.3, "mostly": "antisymmetric deformation of CH₃ on N"}, {"per_cm": 1475, "mostly": "antisymmetric deformation of CH₃ on N"}, {"per_cm": 1439, "gain": 1.4, "mostly": "umbrella of CH₃ on N"}, {"per_cm": 1261, "gain": 2.3, "mostly": "rock of CH₃ on N"}, {"per_cm": 1167, "mostly": "antisymmetric N–C stretch of CH₃ on N"}, {"per_cm": 1059, "mostly": "Si–O stretch of O on Mo and Si"}], "held_groups": "By PBEsol's forces in fields of ±0.1 V/Å, and with each bond as a local mode, the held bonds' stretches' summed normal intensity goes from 24 to 15 km/mol for 4 O–H."}, "run_times": ["r²SCAN+rVV10 relaxation in VASP, after a rough warm-up in PBEsol, 2 runs (112 to 139 atoms): 509 to 1,259 s each on 32 vCPUs (AMD EPYC).", "r²SCAN+rVV10 force constants and dipole derivatives by finite differences in VASP, after a rough warm-up in PBEsol, 17 runs (112 to 139 atoms): 931 to 7,705 s each on 32 vCPUs (AMD EPYC, Intel Xeon).", "rev-vdW-DF2 relaxation in VASP, after a rough warm-up in PBEsol, 2 runs (112 to 139 atoms): 1,349 to 2,848 s each on 16 vCPUs (AMD EPYC, Intel Xeon).", "rev-vdW-DF2 force constants and dipole derivatives by finite differences in VASP, after a rough warm-up in PBEsol, 11 runs (112 to 139 atoms): 891 to 11,949 s each on 16 vCPUs (AMD EPYC, Intel Xeon).", "PBEsol relaxation in VASP, after a rough warm-up in PBEsol, 2 runs (112 to 139 atoms): 649 to 2,106 s each on 16 vCPUs (AMD EPYC).", "PBEsol force constants and dipole derivatives by finite differences in VASP, after a rough warm-up in PBEsol, 11 runs (112 to 139 atoms): 567 to 4,331 s each on 16 vCPUs (AMD EPYC, Intel Xeon).", "PBEsol Born charges by perturbation theory in VASP, after a rough warm-up in PBEsol, 2 runs (112 to 139 atoms): 2,656 to 5,088 s each on 16 vCPUs (AMD EPYC, Intel Xeon).", "PBEsol forces in two fields along the normal in VASP, after a rough warm-up in PBEsol, 2 runs (112 to 139 atoms): 276 to 634 s each on 16 vCPUs (AMD EPYC)."]}